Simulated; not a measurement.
{"formula": "Y2Pd4AuGe3", "space_group": "P-4m2", "property": "Mössbauer parameters", "of": {"nucleus": "197Au"}, "method": {"name": "r²SCAN", "program": "dft", "known_error": "Those of linear gold(I) were 11 to 38% too small, and those of square-planar gold(III) up to 1.9 mm/s off, most of all where the measured one is near zero."}, "notes": ["Spin–orbit coupling is left out, which can move the gradients at and beside Au. In our tests it moved some heavy elements' by next to nothing, and Bi's in Bi₂Se₃ by over half.", "The line was fitted to shifts from −1.47 to +2.45 mm/s, so one outside that range may be further off."], "values": {"sites": {"Au": {"isomer_shift_mm_per_s": null, "quadrupole_splitting_mm_per_s": -0.94, "Vzz_1e21_V_per_m2": -8.9, "asymmetry": 0, "Vzz_axis": "along c"}}}, "structure": {"cell": {"a": 4.077, "c": 11.171}, "sites": [["Y", "2g", 0, 0.5, 0.2492], ["Pd", "1a", 0, 0, 0], ["Pd", "1b", 0.5, 0.5, 0], ["Pd", "2g", 0, 0.5, 0.6572], ["Au", "1c", 0.5, 0.5, 0.5], ["Ge", "1d", 0, 0, 0.5], ["Ge", "2g", 0, 0.5, 0.8705]], "relaxed_in": "r²SCAN", "starting_structure": "a calculated one from the Alexandria database"}, "ground_state": {"method": "r²SCAN", "program": "dft", "energy_above_hull_meV_per_atom": 92, "magnetic_order": "none"}, "notes_on_the_results": {"notes": ["The parameters are for atoms at rest. Velocities are for the γ ray of 77.3 keV. The splitting has the sign of eQVzz, for the ground level's tabulated quadrupole moment Q of +547 mb (Stone, IAEA, INDC(NDS)-0833, 2021).", "At Au the isomer shift comes out as +2.55 mm/s.", "By Löwdin's projections in the DFT code, Au's d orbitals hold 9.64 electrons, and dxy + dx²−y² − (dxz + dyz)/2 − dz² is −0.02, with z along the axis of Vzz. These counts move charge from anions to cations, so they compare only between sites with like neighbours, and to about 0.03 electron. A positive imbalance makes Vzz more positive, but uneven p orbitals, which aren't counted, often outweigh it.", "The isomer shift is against a source in Pt, from the density at the nucleus by a straight line that is fitted to the measured shifts of 12 sites. It misses those by nearly a fifth of their range, so the shift isn't given as a value."]}, "run_times": {"this_property": ["r²SCAN single point with electric field gradients (10 atoms, 2,000 k-points): 2.9 min on 4 vCPUs (Intel Xeon).", "r²SCAN single point with electric field gradients on a coarser k-mesh as a check (10 atoms, 968 k-points): 93 s on 4 vCPUs (Intel Xeon).", "r²SCAN single point (10 atoms, 432 k-points): 57 s on 4 vCPUs (Intel Xeon).", "Together these used 22 vCPU-minutes."]}}